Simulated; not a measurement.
{"formula": "AgInS2", "space_group": "R-3m", "property": "large polarons", "method": {"name": "r²SCAN, by Fröhlich's model and Feynman's solution of it, from the band masses, the Born charges and the vibrations at Γ", "program": "dft", "known_error": "In our tests on six simple semiconductors and halides, the electrons' coupling lay within 20% of the value that follows from measurements in five (listed by Devreese, arXiv:cond-mat/0004497) and was half of it in CuCl (whose measured phonon we took from memory), and holes, edges of d or f bands and compounds of Pb, Bi or Po weren't tested."}, "notes": ["Spin–orbit coupling is left out. Where an edge is made of the levels of In, other than s levels, it can change that carrier's mass severalfold, and the other values change with the mass.", "Masses are in electron masses, at the polar phonons' energy from each band edge, and α is the Fröhlich coupling. The model leaves out short-range forces, which can trap a carrier whatever its α.", "Here k is in the reciprocal vectors of the cell that is given.", "The remaining notes are on the crystal's structure and ground state.", "The measured crystal that matches it was made under high pressure, and may be only metastable at normal pressure.", "A real form can lie above another if it is made at high pressure or temperature. DFT can also misrank two forms, as r²SCAN puts rutile above anatase, and hcp Co above bcc.", "r²SCAN puts Cu's and Ag's filled d levels too high, so such a compound's gap is typically 0.6 to 1.1 eV too narrow, and can close."], "caution": "Some of these results are doubtful; see the notes after them.", "structure": {"cell": {"a": 3.787, "c": 19.266}, "sites": [["Ag", "3a", 0, 0, 0], ["In", "3b", 0, 0, 0.5], ["S", "6c", 0, 0, 0.2442]], "relaxed_in": "r²SCAN", "starting_structure": "a calculated one from the Materials Project"}, "values": {"electron_frohlich_coupling": 0.992, "electron_polaron_binding_meV": 28, "electron_polaron_mass_m_e": 0.47, "hole_frohlich_coupling": 1.25, "hole_polaron_binding_meV": 36, "hole_polaron_mass_m_e": 0.67, "mean_longitudinal_polar_phonon_meV": 28}, "ground_state": {"method": "r²SCAN", "program": "dft", "energy_above_hull_meV_per_atom": 44, "magnetic_order": "none"}, "notes_on_the_results": {"notes": ["ε∞ is 9.45 and ε₀ is 24.7, and 1/ε∞ − 1/ε₀, as a mean over directions, is 0.0645. The longitudinal polar modes that screen most lie between 20 and 34 meV.", "Electrons, at the zone-boundary point k = (0, 0.5, 1): the conductivity mass is 0.38, and α uses ⟨√m⟩² = 0.48. Summed over the polar modes, α is 0.99, and with a mean phonon of 28 meV the length √(ħ/2mω) is 16.8 Å. The polaron is bound by 28.3 meV, and its mass is 0.47. With the band's anisotropy, the coupling adds to the polaron's mass, to first order, as α = 1.14 would in a round band. By direction and band, the masses run from about 0.29 to 1.3 or more, so one mass stands for them only roughly.", "Holes, at a point near k = (0.21, 0.21, 0): the conductivity mass is 0.48, and α uses ⟨√m⟩² = 0.74. Summed over the polar modes, α is 1.25, and with a mean phonon of 28 meV the length √(ħ/2mω) is 13.5 Å. The polaron is bound by 35.9 meV, and its mass is 0.67. With the band's anisotropy, the coupling adds to the polaron's mass, to first order, as α = 1.78 would in a round band. By direction and band, the masses run from about 0.24 to 15 or more, so one mass stands for them only roughly. At the zone-boundary point k = (0, 0.5, 1) the valence bands are within 0.04 eV of this edge, which a parabola with that conductivity mass wouldn't be, so the holes' values are rough.", "Each band within 0.12 eV of an edge is calculated out to 0.4 Å⁻¹ from it, and interpolated smoothly between the calculated directions. The conductivity mass is from the carriers' mean squared speed in those bands, by Boltzmann's weights. Their kT is set to two fifths of the phonons' energy, so that a parabolic band's current would be carried at that energy.", "For the coupling and the range of masses, a band is taken as a parabola in each direction, which understates α and the polaron's mass where it flattens further out. Where it doesn't reach the phonons' energy, the parabola is fitted where it comes nearest to that, and is rough. In the coupling, a split-off band counts by its Boltzmann factor at 300 K, or is left out if it's over 0.04 eV away and flat in some direction. A polaron's mass is the conductivity mass times the factor that Feynman's whole solution gives for the ellipsoid that best fits its band.", "With so narrow a calculated gap, ε∞ and a light band's mass can be far off, and the polarons' values with them.", "The remaining notes are on the crystal's structure and ground state.", "The crystal lies 44 meV per atom above another structure of this formula, a measured one (COD 1509402) in space group I-42d."]}, "run_times": {"this_property": ["r²SCAN DFPT Γ-point phonons, permittivity and Born charges with their ground state (4 atoms, 500 k-points, 2,048-point k-mesh for the field's response in a reduced basis): 2.2 min on 16 vCPUs (Intel Xeon).", "r²SCAN single point with band energies, 5 runs (4 atoms, 256 k-points): from 2 s (bands at 1 k-point) to 16 s (bands at 197 k-points) on 4 vCPUs, summing to 30 s.", "Together these used 37 vCPU-minutes."]}}